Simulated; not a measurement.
{"formula": "Cu3PSe4", "space_group": "I-42m", "property": "point defect", "of": {"defect": "Cr on Cu's site", "site": ["Cu", "4d", 0, 0.5, 0.25]}, "method": {"name": "r²SCAN supercell at one k-point, searched from several starting structures in PBEsol, corrected for its size, and set against HSE06's band edges", "program": "VASP 6.6.1, with our DFT code for the band edges and the permittivity, and pydefect 0.10.1 for the correction", "known_error": "Twenty-nine levels of Ti to Cu, nearly all in tetrahedral semiconductors, were 0.2 eV from measured ones on average, but both in gaps of over 3.5 eV were 0.8 too high; formation energies were 0.5 eV off for Schottky and Frenkel pairs, nearly all in halides, and a like calculation of neutral oxygen vacancies was 0.8 eV off."}, "notes": ["Where Cr has a partly filled d or f shell, its levels are less sure, since r²SCAN misplaces such a shell.", "The remaining notes are on the crystal's structure and ground state.", "r²SCAN puts Cu's and Ag's filled d levels too high, so such a compound's gap is typically 0.6 to 1.1 eV too narrow, and can close."], "caution": "Some of these results are doubtful; see the notes after them.", "structure": {"cell": {"a": 5.497, "c": 10.826}, "sites": [["Cu", "2a", 0, 0, 0], ["Cu", "4d", 0, 0.5, 0.25], ["P", "2b", 0, 0, 0.5], ["Se", "8i", 0.239, 0.239, 0.3767]], "relaxed_in": "r²SCAN", "starting_structure": "a calculated one from the Open Quantum Materials Database"}, "values": {"host_band_gap_eV": 0.95, "stable_charges": [1, 0], "transition_levels": [{"charges": "+1/0", "above_valence_band_eV": 0.65, "below_conduction_band_eV": 0.3}], "formation_energy_with_fermi_level_at_valence_band_top_eV": {"+2": 2.12, "+1": 1.4, "0": 2.05, "-1": 3.36, "-2": 4.58}, "formation_energy_with_fermi_level_in_mid_gap_eV": 1.88, "growth_for_these_energies": {"favours_the_defect": "most", "chemical_potentials_from_elements_at_0_K_eV": {"Cr": -2.06, "Cu": -0.33}, "in_equilibrium_with": ["solid CuCr₂Se₄ from the Materials Project", "solid CuP₂Se from OQMD", "solid CuCrP₂Se₆ from the Materials Project"]}, "unpaired_electrons": {"+1": 4, "0": 5}, "capture_of_a_carrier": {"charge_before": 0, "captures": "hole", "zero_phonon_line_eV": 0.65, "relaxation_energy_eV": 0.05, "mean_phonon_energy_meV": null, "huang_rhys_factor": null, "classical_barrier_to_nonradiative_capture_eV": null, "emission_peak_if_radiative_eV": 0.6, "emission_width_at_300_K_eV": 0.11}}, "ground_state": {"method": "r²SCAN", "program": "our DFT code", "energy_above_hull_meV_per_atom": 0, "magnetic_order": "none"}, "notes_on_the_results": {"notes": ["Charges from +3 to −3 were calculated, in a supercell of 48 atoms whose images lie 10.2 Å apart. There, at one mean-value k-point, away from Γ, VASP relaxed 42 defect structures with PBEsol, and then, with r²SCAN, the best at each charge that the defect held. A relaxation stops, often at its first step in the second functional, once it is predicted to gain under 4 meV more in the first or 8 meV in the second, and that gain is counted. One that runs out of steps may have up to 50 meV left. The size correction (after Kumagai and Oba) uses a static permittivity of 14.1 to 14.2 by axis, from our DFT code's perturbation theory with r²SCAN. That functional gives this crystal a direct gap of only 0.28 eV, so the permittivity is a rough one, from a coarse k-mesh that avoids the points of high symmetry. Of two sites it is on the one that is lowest at a charge of +3, by 0.14 eV in PBEsol. Its other charges were started only there, and on another site its levels may differ.", "Aligned by the mean electrostatic potential, HSE06's valence-band top lies 0.54 eV below r²SCAN's, and its conduction-band bottom 0.13 eV above r²SCAN's, whose gap is 0.27 eV with the supercell's settings. Unless it is said below, a deep level stays put while those edges move, so its depth changes by that edge's shift.", "No negative state was found to be stable in the gap (though the crossing (0/−1) lies only 0.36 eV inside the conduction band).", "At a charge of +1, with four unpaired electrons and 90% of the atoms' spin on one Cr, it has 4 Se at 2.45 to 2.53 Å, where Cu had 4 Se at 2.38 Å. At a charge of 0, with five unpaired electrons and 88% of the atoms' spin on one Cr, it has 4 Se at 2.49 Å, where Cu had 4 Se at 2.38 Å.", "At a charge of 0 the defect can capture a hole from the valence-band top, which frees 0.65 eV. The atoms then move, by 1.7 amu^½ Å in mass-weighted distance, and give 0.05 eV to phonons, so the emission peaks at 0.60 eV. They relax too little within the cell for the phonons' energy to be told from noise, but by a classical estimate the band is 0.11 eV wide at half its height at 300 K. As it came, that energy is 27 meV, for a Huang–Rhys factor of 1.7, which is only for information. The two states' parabolas cross 2.0 eV up, which is the classical barrier to capture without light. Any error in HSE06's gap passes into these energies. This isn't the light of a transition within Cr's own d or f shells, which wasn't calculated. With so little relaxation the barrier can't be told from noise either. In our tests in GaN, this method's emission peaks were 0.15 to 0.9 eV too low.", "With the Fermi level at the valence-band top, the formation energy is 3.10 eV at a charge of +3 and 6.10 eV at −3. By these runs those charges are never stable, and in a larger cell the defect may not keep them.", "At a charge of +2 and −1, where it isn't stable, the last carriers may be the band's own, which only so small a cell holds near the defect. Only the nearest neighbours are listed, so longer bonds may be left out.", "Another form of this crystal is 4 meV per atom lower, so this one may be unstable to a distortion that this supercell can't hold."]}, "run_times": {"this_property": ["Our DFT code, r²SCAN single point (8 atoms, 75 k-points): 7 s on 4 vCPUs (AMD EPYC).", "Our DFT code, HSE06 single point with band energies (8 atoms, 5×5×5 k-mesh, bands at 3 k-points): 78 s on 16 vCPUs (AMD EPYC).", "Our DFT code, HSE06 single point (8 atoms, 5×5×5 k-mesh): 36 s on 16 vCPUs (AMD EPYC).", "Our DFT code, r²SCAN single point with band energies (8 atoms, 147 k-points, bands at 4 k-points): 11 s on 4 vCPUs (AMD EPYC).", "Our DFT code, r²SCAN DFPT permittivity and Born charges with their ground state (8 atoms, 75 k-points): 13 min on 4 vCPUs (AMD EPYC).", "Our DFT code, r²SCAN DFPT Γ-point phonons with their ground state (8 atoms, 75 k-points): 15 min on 16 vCPUs (AMD EPYC).", "pydefect, finite-size charge corrections, 48 runs: 2 to 3 s each on 4 vCPUs, summing to 1.7 min.", "Its runs, timed or not, include those on the perfect crystal, and any on an element, but not those behind its hull of competing phases."]}}